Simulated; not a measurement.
{"formula": "RuAl2", "space_group": "Fddd", "property": "point defect", "of": {"defect": "Ga on Al's site"}, "method": {"name": "r²SCAN supercell at one k-point, searched from several starting structures in PBEsol, corrected for its size, and set against HSE06's band edges", "program": "VASP 6.6.1, with our DFT code for the band edges and the permittivity, and pydefect 0.10.1 for the correction", "known_error": "This sort of defect wasn't checked systematically, but donors' levels deeper than 0.1 eV were 0.4 eV from measured ones on average, and anion vacancies' 0.6 eV; formation energies were 0.5 eV off for Schottky and Frenkel pairs, nearly all in halides, and a like calculation of neutral oxygen vacancies was 0.8 eV off."}, "notes": ["Charges from +2 to −2 were calculated, in a supercell of 72 atoms whose images lie 9.9 Å apart. There, at one mean-value k-point, away from Γ, VASP relaxed 15 defect structures with PBEsol, and then, with r²SCAN, the best at each charge that the defect held. A relaxation stops, often at its first step in the second functional, once it is predicted to gain under 4 meV more in the first or 8 meV in the second, and that gain is counted. One that runs out of steps may have up to 50 meV left. The size correction (after Kumagai and Oba) uses a static permittivity of 31 to 59 by axis.", "An electron that might trap itself beside it wasn't sought. Only the nearest neighbours are listed, so longer bonds may be left out.", "The remaining notes are on the crystal's structure and ground state.", "In an intermetallic compound, boride, carbide or silicide of a transition metal, the gap in r²SCAN can be too wide as well as too narrow."], "values": {"host_band_gap_eV": 0.59, "stable_charges": [0], "transition_levels": [], "formation_energy_with_fermi_level_at_valence_band_top_eV": {"0": -0.02}, "formation_energy_with_fermi_level_in_mid_gap_eV": -0.02, "growth_for_these_energies": {"favours_the_defect": "most", "chemical_potentials_from_elements_at_0_K_eV": {"Ga": -0.22, "Al": -0.68}, "in_equilibrium_with": ["solid Ru₂GaAl₃ from our own calculations"]}}, "structure": {"origin_choice": 2, "cell": {"a": 4.707, "b": 7.979, "c": 8.783}, "sites": [["Ru", "8a", 0.125, 0.125, 0.125], ["Al", "16f", 0.125, 0.454, 0.125]], "relaxed_in": "r²SCAN", "starting_structure": "a calculated one from the Materials Project"}, "ground_state": {"method": "r²SCAN", "program": "our DFT code", "energy_above_hull_meV_per_atom": 0, "magnetic_order": "none"}, "notes_on_the_results": {"notes": ["Aligned by the mean electrostatic potential, HSE06's valence-band top lies 0.25 eV below r²SCAN's, and its conduction-band bottom 0.16 eV above r²SCAN's, whose gap is 0.18 eV with the supercell's settings. Unless it is said below, a deep level stays put while those edges move, so its depth changes by that edge's shift.", "The defect is neutral at every Fermi level, with no level in the gap.", "At a charge of 0, it has 5 Ru at 2.57 to 2.73 Å and 5 Al at 2.58 to 2.71 Å, where Al had 5 Ru at 2.57 to 2.72 Å and 5 Al at 2.60 to 2.73 Å.", "When neutral it costs about nothing, so it mixes freely with the host."]}, "run_times": {"this_property": ["Our DFT code, r²SCAN single point (6 atoms, 5×5×5 k-mesh): 5 s on 4 vCPUs (AMD EPYC).", "Our DFT code, HSE06 single point with band energies (6 atoms, 180 k-points, bands at 7 k-points): 73 s on 16 vCPUs (AMD EPYC).", "Our DFT code, r²SCAN single point with band energies (6 atoms, 256 k-points, bands at 4 k-points): 7 s on 4 vCPUs (AMD EPYC).", "Our DFT code, r²SCAN DFPT Γ-point phonons, permittivity and Born charges with their ground state (6 atoms, 256 k-points, further k-points of its own for the field's response): 17 s on 16 vCPUs (AMD EPYC).", "pydefect, finite-size charge corrections, 12 runs: 2 to 3 s each on 4 vCPUs (AMD EPYC), summing to 31 s.", "Its runs, timed or not, include those on the perfect crystal, and any on an element, but not those behind its hull of competing phases."]}}